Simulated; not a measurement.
{"formula": "Ti3Nb3Sn2", "space_group": "Pmm2", "property": "magnetic ordering temperature, exchange couplings and magnons", "method": {"name": "r²SCAN linear response, with a classical Monte Carlo", "program": "The DFT code and UppASD 6.0.2"}, "notes": ["The spins are turned slightly, with all the electrons free to relax, and the energy is mapped on E = −Σ J e·e over pairs of unit vectors, so a positive J favours parallel spins.", "The Curie–Weiss temperature is much rougher than an ordering temperature, and can have the wrong sign where couplings compete.", "A coupling's neighbours are the number of such pairs that an atom of its first site has, on average.", "An element's sites are numbered as they come in the structure.", "The values leave out spin–orbit coupling.", "The remaining notes are on the crystal's structure and ground state.", "r²SCAN can give a metal moments that are too large, or that the real one lacks, and can choose the wrong order."], "caution": "Some of these results are doubtful; see the notes after them.", "values": {"curie_temperature_K": 147, "mean_field_temperature_K": 296, "curie_weiss_temperature_K": 290, "model_keeps_the_order": true, "magnon_bandwidth_meV": 321, "mean_spins_with_what_they_induce_μB": {"Ti1": 0.98, "Ti2": 1.25}, "chief_couplings": [{"pair": "Ti2–Ti2", "distance_Å": 2.65, "neighbours": 2, "J_meV": 33.0}, {"pair": "Ti2–Ti2", "distance_Å": 5.31, "neighbours": 2, "J_meV": -8.3}, {"pair": "Ti2–Ti2", "distance_Å": 5.88, "neighbours": 2, "J_meV": 5.9}, {"pair": "Ti2–Ti2", "distance_Å": 5.88, "neighbours": 2, "J_meV": -1.5}, {"pair": "Ti2–Ti2", "distance_Å": 5.92, "neighbours": 2, "J_meV": 6.6}, {"pair": "Ti2–Ti2", "distance_Å": 5.92, "neighbours": 2, "J_meV": -2.8}, {"pair": "Ti1–Ti2", "distance_Å": 3.24, "neighbours": 4, "J_meV": 6.3}, {"pair": "Ti1–Ti2", "distance_Å": 4.91, "neighbours": 4, "J_meV": 5.4}]}, "structure": {"cell": {"a": 5.25, "b": 5.306, "c": 5.288}, "sites": [["Ti", "1a", 0, 0, 0], ["Ti", "2h", 0.5, 0.25, 0.2566], ["Nb", "1a", 0, 0, 0.5005], ["Nb", "2f", 0.2471, 0.5, 0.7405], ["Sn", "1b", 0, 0.5, 0.2425], ["Sn", "1c", 0.5, 0, 0.7539]], "relaxed_in": "r²SCAN", "starting_structure": "a calculated one from the Open Quantum Materials Database"}, "ground_state": {"method": "r²SCAN", "program": "dft", "energy_above_hull_meV_per_atom": 56, "magnetic_order": "ferromagnetic"}, "notes_on_the_results": {"notes": ["In this calculation it is a metal. The moments on Nb1 (0.12 μB), Nb2 (0.26 μB), Sn1 (0.11 μB) and Sn2 (0.11 μB) count as induced, and not as spins. Induced moments are by Hirshfeld's partitioning.", "All of one atom's couplings add up to: Ti1 +39.8, Ti2 +87.1 meV. The model fades them out between 12 and 24 Å, and each sum is of the faded ones, though the chief couplings are given whole.", "In the model this order is stable against every small turn, so no spiral, canting or other order lies lower.", "Pairs with the small moments of Ti1 carry 35% of the couplings. Such moments change their size as they turn, which the model leaves out, so the temperatures are rough. Couplings that oppose this order cancel 42% of those that favour it. The Monte Carlo's figure is sensitive to errors in that share.", "The magnons are from linear spin-wave theory without anisotropy, and the stiffness D of ħω = Dq² is 81 meV Å², the geometric mean of three principal values that run from 36 to 150. That is an exchange stiffness A of 0.77 pJ/m. But the long waves depend too much on distant couplings for that to be given as a value. The higher magnons would be broadened by the electrons' spin flips.", "The response is on a k-mesh of 686 points, with a smearing of 0.1 eV.", "A metal's distant couplings converge slowly. In our test on 142 metals of up to 16 atoms, by the force theorem, a k-mesh 1.5 times as fine, with the couplings faded out by 36 Å, changed the mean-field temperature by a median 1%. It changed those stiffnesses and magnon speeds that we would give as values by a median 3%, and one in ten by over 14%, and it reversed the order's stability against small turns in 9 of the metals.", "The remaining notes are on the crystal's structure and ground state.", "Another structure of this formula, one from the Materials Project in space group R32, lies 12 meV per atom below the crystal."]}, "run_times": {"this_property": ["r²SCAN single point (8 atoms, 96 k-points, spin-polarised, light settings): 22 s on 4 vCPUs (Intel Xeon).", "r²SCAN single point with exchange couplings (8 atoms, 686 k-points, spin-polarised): 18 min on 16 vCPUs (Intel Xeon).", "UppASD, classical Heisenberg Monte Carlo temperature scan with the model's ground state and spin waves (3 spins and 1,776 couplings per cell, supercells of some thousands of spins): 4.0 min on 4 vCPUs (Intel Xeon).", "Together these used 5.2 vCPU-hours."]}}